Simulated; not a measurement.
{"formula": "Ca2TiVO6", "space_group": "P2_1/c", "property": "dielectric response", "method": {"name": "r²SCAN+U (U = 1.4 eV on Ti and 1 eV on V) finite displacements for the vibrations and the Born charges, by forces and Berry phases, and HSE06 perturbation theory for the electronic permittivity, at 0 K, in its magnetic order", "program": "dft", "known_error": "In our tests of this method on magnetic insulators in which HSE06 gave a value, most of them with a U, the electronic permittivity was typically 5% from the measured one (12 crystals, whose mean errors reached 10%), and the static one typically 7% (15, many measured at room temperature, whose mean errors reached 21%)."}, "notes": ["Perturbation theory here doesn't take r²SCAN with spin, so the electronic permittivity is HSE06's, on the same structure.", "The indices and the reflectance, at normal incidence, hold well below the gap and above the vibrations, and the polarisability is by Clausius and Mossotti's relation. A single permittivity is a mean over directions, and the single index and the reflectance follow from the mean electronic permittivity. The principal indices are listed lowest first, and the birefringence is their spread.", "Tensors have x along a and y in the plane of a and b, and a Born tensor is that of the atom at its site's listed position, with a row for each direction of the field. An element's sites are numbered in the structure's order.", "The listed frequencies are harmonic, at Γ and transverse, with each degenerate set given once, and a negative one is imaginary. Stability away from Γ wasn't calculated.", "The remaining notes are on the crystal's structure and ground state.", "r²SCAN+U can choose the wrong magnetic order, or give one to a crystal that really has none.", "A U can give moments to a compound with one d electron that really has none, as it does the metal SrVO₃, and VO₂, whose ions really pair."], "caution": "Some of these results are doubtful; see the notes after them.", "structure": {"cell": {"a": 5.338, "b": 5.386, "c": 9.305, "beta": 124.91}, "sites": [["Ca", "4e", 0.2422, 0.0391, 0.749], ["Ti", "2a", 0, 0, 0], ["V", "2d", 0.5, 0, 0.5], ["O", "4e", 0.1687, 0.2113, 0.461], ["O", "4e", 0.2622, 0.7181, 0.4633], ["O", "4e", 0.3209, 0.0178, 0.2488]], "relaxed_in": "r²SCAN+U (U = 1.4 eV on Ti and 1 eV on V)", "starting_structure": "a calculated one from the Alexandria database"}, "values": {"static_permittivity": null, "electronic_permittivity": 5.43, "ionic_permittivity": null, "refractive_index": 2.33, "principal_refractive_indices": [2.304, 2.333, 2.355], "birefringence": 0.051, "reflectance_below_the_gap": 0.16, "electronic_polarisability_Å3_per_formula_unit": 15.6, "static_permittivity_tensor": null, "electronic_permittivity_tensor": [[5.34, 0, 0.06], [0, 5.55, 0], [0.06, 0, 5.41]], "born_charges_e": [{"site": "Ca", "mean": 2.46, "tensor": [[2.45, -0.06, 0.02], [0.38, 2.5, 0.04], [0.02, 0, 2.42]]}, {"site": "Ti", "mean": 6.94, "tensor": [[6.77, 0.65, -0.76], [-0.51, 7.06, -0.04], [0.84, 0.01, 7.0]]}, {"site": "V", "mean": 6.32, "tensor": [[6.28, 1.49, 0.76], [0.46, 6.9, 0.3], [-0.25, -0.11, 5.77]]}, {"site": "O1", "mean": -2.97, "tensor": [[-3.48, 1.62, 0.08], [1.54, -3.68, -0.19], [-0.11, -0.13, -1.75]]}, {"site": "O2", "mean": -3.16, "tensor": [[-3.58, -1.9, -0.13], [-1.82, -3.98, -0.15], [-0.03, -0.13, -1.91]]}, {"site": "O3", "mean": -2.96, "tensor": [[-1.91, -0.06, 0.03], [0.1, -1.82, -0.08], [-0.18, 0.02, -5.14]]}], "infrared_active_frequencies_cm-1": [-92, -92, 137, 153, 154, 162, 171, 204, 208, 217, 220, 230, 241, 264, 278, 297, 306, 317, 338, 355, 375, 421, 421, 427, 467, 482, 489, 509, 524, 538, 541, 549, 564], "permittivity_that_each_adds": null, "other_optical_frequencies_cm-1": [148, 164, 174, 184, 193, 206, 228, 243, 247, 281, 331, 345, 351, 363, 448, 458, 464, 488, 510, 510, 556, 708, 775, 806], "highest_polar_longitudinal_frequency_cm-1": 816}, "ground_state": {"method": "r²SCAN+U", "program": "dft", "energy_above_hull_meV_per_atom": 7, "magnetic_order": "ferromagnetic"}, "notes_on_the_results": {"notes": ["The static permittivity is too unsure to count as a result. A vibration at Γ is imaginary, at 92i cm⁻¹, so in r²SCAN+U the crystal would distort, unless zero-point motion or heat holds it. The ions' response holds only at a minimum. Moving the atoms along the vibration at 92i cm⁻¹ would lower the space group to Pc. From the electrons and the real vibrations alone, the static permittivity would be 34.6 along b, and from 34.5 to 51.3 in the plane of a and c, with a mean of 40.1. That leaves out a polar vibration that came out imaginary or at zero, so a real crystal's value may be far higher for a field along that vibration's dipole.", "The lowest optical vibration's kinetic energy is 35% Ti, 32% V and 28% O, and the highest one's 100% O.", "By site, the lowest vibration's kinetic energy is 35% Ti, 32% V, 12% O2 and 12% O1.", "Where the gap without exact exchange is narrow or closed, as it is here, HSE06's electronic permittivity can be far off.", "The structure's symmetry forbids piezoelectricity.", "For comparison, the crystal was relaxed again and calculated wholly in PBEsol, with a U of 2.4 eV on V. Its volume there is 1.3% smaller. Its gap on the k-mesh is then 0.48 eV. That gives a mean electronic permittivity of 7.67 and no firm static one, with the lowest vibration at 73i cm⁻¹. That relaxation, and any run in PBEsol with phonons or Berry phases, count in this record's times, but not in its values."]}, "run_times": {"this_property": ["r²SCAN+U finite-difference Γ-point phonons with their ground state (20 atoms, 200 k-points, spin-polarised): 19 min on 16 vCPUs (Intel Xeon).", "r²SCAN+U single point with Berry-phase polarisation, 31 runs (20 atoms, 245 k-points, spin-polarised): 32 s to 2.2 min each on 16 vCPUs, summing to 37 min.", "HSE06 single point (20 atoms, 36 k-points, spin-polarised): 4.5 min on 16 vCPUs (Intel Xeon).", "HSE06 DFPT permittivity and Born charges with their ground state (20 atoms, 36 k-points, further k-points of its own for the field's response, spin-polarised): 5.4 min on 32 vCPUs (AMD EPYC).", "PBEsol+U single point, 4 runs (20 atoms, spin-polarised): from 11 s (24 k-points, light settings) to 18 s (36 k-points) on 4 vCPUs (Intel Xeon), summing to 58 s.", "PBEsol+U single point, 2 runs (20 atoms, spin-polarised): 20 s (200 k-points) and 33 s (192 k-points) on 16 vCPUs (Intel Xeon).", "PBEsol+U search for the lowest filling of the orbitals, 2 runs (20 atoms, 12 k-points, spin-polarised, light settings): 13 s to 2.6 min each on 4 vCPUs (Intel Xeon).", "PBEsol+U relaxation (20 atoms, 90 k-points, spin-polarised, 7 steps): 11 s on 16 vCPUs (AMD EPYC).", "PBEsol+U single point with band energies, 3 runs (20 atoms, 200 k-points, spin-polarised): from 9 s (bands at 34 k-points) to 31 s (bands at 182 k-points) on 16 vCPUs, summing to 51 s.", "PBEsol+U DFPT Γ-point phonons, permittivity and Born charges with their ground state (20 atoms, 200 k-points, further k-points of its own for the field's response, spin-polarised): 7.0 min on 16 vCPUs (Intel Xeon).", "Together these used 22 vCPU-hours."]}}